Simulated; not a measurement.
{"formula": "NaUZrSe4", "space_group": "Imma", "property": "Bader charges", "method": {"name": "r²SCAN+rVV10, with Bader's analysis of the density", "program": "our DFT code", "known_error": "In our tests on over 100 crystals, our DFT code's and VASP's mean charges of an element differed by 0.01 e in the median, and by about 0.3 e at most, in perchlorates, where our DFT code's match a calculation with all the electrons."}, "notes": ["A Bader charge is not an oxidation state: in a salt it's usually smaller, and in an alloy it also counts how the atoms share the space.", "Our own script averages the atoms' charges, and gives any maximum of the density on a bond between two like atoms of a non-metal or metalloid to those atoms.", "Electrons between the atoms, as in an electride, count as an atom's unless the density has a maximum there.", "The values leave out spin–orbit coupling.", "The remaining notes are on the crystal's structure and ground state.", "A partly filled 5f shell has several states in r²SCAN, and a calculation can end in one that is up to 0.1 eV per atom above the lowest, with another gap and another ranking of the magnetic orders.", "The ground state's moments on uranium are the spins alone, without the orbital moments that spin–orbit coupling brings. The real moments on uranium, and their order, may be quite different, or they may vanish.", "r²SCAN puts the filled 5f levels of uranium too high and the empty ones too low, which can close a gap, and then makes its magnetic order unreliable.", "r²SCAN+rVV10 can give a metal moments that are too large, or that the real one lacks, and can choose the wrong order."], "caution": "The crystal's structure or ground state is in some doubt; see the notes after the results.", "structure": {"cell": {"a": 7.943, "b": 8.685, "c": 11.562}, "sites": [["Na", "4e", 0, 0.25, 0.6428], ["U", "4a", 0, 0, 0], ["Zr", "4c", 0.25, 0.25, 0.25], ["Se", "8h", 0, 0.036, 0.2497], ["Se", "8i", 0.2399, 0.25, 0.0161]], "relaxed_in": "r²SCAN+rVV10", "starting_structure": "a calculated one from the Alexandria database"}, "values": {"mean_charges_e": {"Na": 0.85, "U": 1.9, "Zr": 2.0, "Se": -1.19}, "mean_basin_volumes_Å3": {"Na": 10.3, "U": 22.3, "Zr": 14.0, "Se": 37.9}}, "ground_state": {"method": "r²SCAN+rVV10", "program": "our DFT code", "energy_above_hull_meV_per_atom": 66, "magnetic_order": "ferromagnetic", "kind_of_order_is_decided_in_this_method": false}, "notes_on_the_results": {"notes": ["The remaining notes are on the crystal's structure and ground state.", "The magnetic order is undecided, since an order that lay near or below parallel spins in rougher runs has no final run on this structure.", "Spin–orbit coupling takes the ground state's density of states at the Fermi level from 0.25 to 0.30 per eV per atom."]}, "run_times": {"this_property": ["Our DFT code, r²SCAN+rVV10 single point with Bader charges (28 atoms, 144 k-points, spin-polarised): 24 min on 32 vCPUs (Intel Xeon)."]}}